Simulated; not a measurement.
{"material": "amorphous Ti₅₉Al₂₉Ta₁₂ oxide", "nominal_atomic_percent": {"Al": 9.95, "O": 65.69, "Ta": 4.12, "Ti": 20.24}, "how_its_cells_were_made": "The learned potential PET-MAD-S 1.6 cooled 6 melts of about 100 atoms (starting temperature 3000 to 3300 K) at 65 to 72 K/ps, with its pressure corrected to DFT's, to 45% of their starting temperature, and then to 300 K in a few ps. VASP, in r²SCAN+rVV10 without spin, then relaxed each glass's atoms and volume at 0 K. Springs kept the hot anions from pairing. So fast a quench leaves more disorder than a real glass has, and the composition may really crystallise or unmix.", "cell": "Number 3 of 6. One cell's values scatter about the glass's.", "atoms_in_the_cell": {"Al": 10, "O": 65, "Ta": 4, "Ti": 20}, "structure": {"method": "A learned potential's quench, last relaxed in r²SCAN+rVV10 by our DFT code.", "cubic_cell_side_angstrom": 10.55, "positions_angstrom": {"Al": [[5.56, 0.51, 9.13], [0.93, 1.88, 6.48], [0.03, 4.86, 6.19], [3.59, 7.82, 2.08], [2.84, 1.5, 9.87], [9.62, 2.53, 4.37], [6.49, 1.65, 4.59], [0.72, 6.28, 1.07], [1.16, 3.76, 3.51], [2.59, 3.98, 7.75]], "O": [[7.53, 0.17, 5.06], [2.34, 8.47, 5.74], [4.59, 7.25, 0.55], [8.37, 2.23, 1.15], [9.88, 8.95, 5.05], [1.88, 7.61, 1.5], [4.59, 9.18, 6.64], [10.52, 2.43, 2.8], [7.41, 7.41, 8.78], [9.95, 6.13, 10.07], [2.92, 8.3, 9.08], [5.81, 2.35, 8.7], [8.5, 10.04, 2.73], [7.66, 7.47, 3.64], [4.06, 6.14, 2.62], [4.44, 6.25, 5.29], [0.23, 8.7, 9.98], [6.64, 10.54, 7.7], [5.13, 7.07, 7.95], [1.86, 0.04, 10.08], [3.69, 3.18, 6.67], [7.22, 8.42, 6.06], [1.19, 4.77, 2.0], [6.31, 3.65, 0.78], [5.03, 5.27, 9.66], [9.81, 1.58, 5.87], [4.22, 8.6, 3.6], [6.09, 9.54, 1.57], [9.87, 7.01, 1.93], [7.23, 2.29, 6.36], [5.54, 9.26, 9.45], [2.8, 3.2, 9.3], [7.63, 4.69, 9.51], [9.34, 4.96, 7.4], [8.65, 4.61, 2.29], [3.82, 4.05, 1.19], [2.09, 5.76, 10.31], [0.07, 3.67, 10.39], [8.73, 2.57, 8.93], [3.43, 9.49, 1.33], [1.17, 9.52, 7.59], [1.79, 2.15, 0.83], [10.29, 4.18, 4.61], [6.95, 6.57, 0.94], [0.9, 1.44, 8.23], [0.72, 6.4, 5.79], [2.96, 3.98, 3.95], [5.03, 1.22, 5.64], [8.2, 8.92, 0.14], [9.85, 7.68, 7.71], [2.82, 5.69, 7.78], [1.49, 2.36, 4.76], [6.12, 4.88, 2.87], [6.08, 1.36, 2.8], [6.92, 0.8, 10.32], [1.06, 3.66, 6.99], [3.81, 0.58, 8.5], [9.91, 0.54, 0.25], [2.48, 0.81, 6.17], [9.2, 10.36, 7.98], [5.27, 3.27, 4.62], [7.93, 2.6, 3.96], [6.13, 4.63, 7.07], [3.51, 1.09, 3.26], [4.38, 1.23, 0.3]], "Ta": [[4.67, 0.37, 1.91], [3.46, 2.14, 4.86], [0.45, 8.15, 6.31], [5.2, 5.36, 1.15]], "Ti": [[8.29, 6.41, 2.28], [7.27, 2.64, 10.0], [4.55, 4.96, 4.06], [6.4, 5.72, 8.46], [0.13, 0.03, 8.99], [2.19, 4.04, 0.43], [3.62, 6.58, 9.05], [7.38, 3.38, 2.36], [8.19, 9.05, 4.34], [5.57, 2.9, 6.95], [8.2, 0.03, 1.04], [2.99, 10.0, 7.29], [9.37, 4.36, 9.06], [6.32, 8.65, 7.55], [2.04, 8.88, 0.03], [6.32, 8.33, 0.23], [10.46, 2.22, 0.96], [9.3, 7.69, 9.45], [8.15, 0.74, 6.74], [4.04, 8.03, 5.26]]}}, "density": {"method": "The volume that VASP's r²SCAN+rVV10 gave after the learned potential's quench.", "known_error": "It was 4% from the measured density (root mean square) in 45 oxide glasses and dense films.", "g_per_cm3": 4.23}, "thermal_conductivity": {"method": "Calculated by the harmonic theory of Allen and Feldman, in r²SCAN+rVV10 without spin, by our plane-wave PAW DFT code. That relaxed the cell's atoms again at its volume, to 0.003 eV/Å, and found its force constants by perturbation theory, at 500 eV and Γ. They were interpolated to 4×4×4 wavevectors, with the long-ranged forces of the Born charges. A mode's diffusivity sums its couplings to the others by the heat flux, and we gave that sum's delta function a Gaussian's standard deviation of 1.3 meV, which is four spacings of the lower half of the modes. The modes have Bose–Einstein statistics, and the structure is frozen at every temperature. Anharmonicity, the long free paths of sound waves, any electrons' heat and a film's interfaces are left out.", "known_error": "It usually reads low, and it failed its check on films. For about 55 bulk oxide glasses at room temperature, it gave a median 0.8 of the measured value, and 0.65 to 1.1 for eight in ten. About a quarter of those were measured as diffusivities, which we multiplied by our own heat capacities. For 19 oxide and nitride films the median was 0.8 too, but that range was 0.5 to 1.6, and it predicted the changes between one laboratory's films no better than assuming none. In–Zn and In–Ga–Zn oxides read 0.45 to 0.75, and no oxide of Hf or Zr could be checked. Other temperatures are nearly unchecked, and the cold values can be much lower still, as Si₃N₄'s was at 100 K.", "at_300_k_w_per_m_k": 1.05, "along_x_y_and_z_at_300_k_w_per_m_k": [1.04, 1.06, 1.05], "by_temperature_w_per_m_k": {"100 K": 0.451, "150 K": 0.672, "200 K": 0.838, "250 K": 0.959, "300 K": 1.05, "400 K": 1.16, "500 K": 1.23, "600 K": 1.27}}, "dielectric_response": {"method": "Perturbation theory in r²SCAN+rVV10 by our DFT code, on a shifted 2×2×2 mesh, with the ions' part from the harmonic modes at Γ. One soft mode can dominate that part in a cell.", "known_error": "These weren't themselves checked against measurements. In 356 oxide cells both constants were a median 2% above those of a method in VASP, whose static constant erred by about 25% against measured oxides. That one was 1.6 to 1.8 times too high for five of nine films with much La or Zr, and only 0.4 to 0.6 of the four highest measured constants, those of Nb₂O₅, SrTa₂O₆, LaLuO₃ and a bismuth borate.", "electronic_dielectric_constant": 4.43, "static_dielectric_constant": 20.1, "mean_born_charges_e": {"Al": 3.25, "O": -2.37, "Ta": 6.01, "Ti": 4.88}}, "run_times": ["r²SCAN+rVV10 relaxation, perturbation theory with a field and Allen–Feldman sums in our DFT code (99 atoms): 581 s on 16 vCPUs (AMD EPYC)."]}